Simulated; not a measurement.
{"formula": "B2CS", "space_group": "I-42d", "property": "point defect", "of": {"defect": "F on S's site"}, "method": {"name": "r²SCAN supercell at one k-point, searched from several starting structures in PBEsol, corrected for its size, and set against HSE06's band edges", "program": "VASP 6.6.1, with our DFT code for the band edges and the permittivity, and pydefect 0.10.1 for the correction"}, "notes": ["Charges from +1 to −1 were calculated, in a supercell of 96 atoms whose images lie 9.7 Å apart. There, at one mean-value k-point, away from Γ, VASP relaxed eleven defect structures with PBEsol, and then, with r²SCAN, the best at each charge that the defect held. A relaxation stops, often at its first step in the second functional, once it is predicted to gain under 4 meV more in the first or 8 meV in the second, and that gain is counted. One that runs out of steps may have up to 50 meV left. The size correction (after Kumagai and Oba) uses a static permittivity of 8.2 to 9.3 by axis.", "Only the nearest neighbours are listed, so longer bonds may be left out.", "The remaining notes are on the crystal's structure and ground state.", "The gap in r²SCAN is typically 20 to 30% too narrow, by our tests."], "caution": "Some of these results are doubtful; see the notes after them.", "structure": {"cell": {"a": 4.149, "c": 8.201}, "sites": [["B", "8d", 0.1853, 0.25, 0.125], ["C", "4a", 0, 0, 0], ["S", "4b", 0, 0, 0.5]], "relaxed_in": "r²SCAN", "starting_structure": "a calculated one from the Alexandria database"}, "values": {"host_band_gap_eV": 2.22, "stable_charges": [1, 0], "transition_levels": [{"charges": "+1/0", "above_valence_band_eV": 1.76, "below_conduction_band_eV": 0.46}], "formation_energy_with_fermi_level_at_valence_band_top_eV": {"+1": 1.07, "0": 2.83}, "formation_energy_with_fermi_level_in_mid_gap_eV": 2.18, "growth_for_these_energies": {"favours_the_defect": "most", "chemical_potentials_from_elements_at_0_K_eV": {"F": -3.92, "S": -0.71}, "in_equilibrium_with": ["the phases into which the crystal would decompose, in its place", "solid BS from our own calculations", "solid B₆S from our own calculations", "solid BF₃ from the Materials Project"]}, "unpaired_electrons": {"+1": 0, "0": 1}}, "ground_state": {"method": "r²SCAN", "program": "our DFT code", "energy_above_hull_meV_per_atom": 75, "magnetic_order": "none"}, "notes_on_the_results": {"notes": ["Aligned by the mean electrostatic potential, HSE06's valence-band top lies 0.47 eV below r²SCAN's, and its conduction-band bottom 0.12 eV above r²SCAN's, whose gap is 1.63 eV with the supercell's settings. Unless it is said below, a deep level stays put while those edges move, so its depth changes by that edge's shift.", "At a charge of 0 the electron has a wide orbital made of the band's own states, so that electron's energy is counted from the conduction-band bottom, and moves with it from r²SCAN to HSE06.", "At a charge of +1, it has 1 B at 1.52 Å, where S had 4 B at 1.96 Å (of which 3 B are now 2.25 to 2.46 Å away), and lies 0.4 Å off the site. At a charge of 0, with one unpaired electron and 40% of the atoms' spin on three B, it has 1 B at 1.51 Å, where S had 4 B at 1.96 Å (of which 3 B are now 2.26 to 2.44 Å away), and lies 0.4 Å off the site.", "These energies put the crystal 75 meV per atom above its competing phases of other formulas, so it is taken as level with them, which narrows the chemical potentials' range or fixes them.", "The following capture's numbers are only for information, and aren't settled, since a carrier has a wide orbital, which so small a cell confines. At a charge of 0 the defect can capture a hole from the valence-band top, which frees 1.76 eV. The atoms then move, by 2.8 amu^½ Å in mass-weighted distance, and give 0.12 eV to phonons, so the emission peaks at 1.64 eV. Of that relaxation, 0.05 eV is the correction for the cell's size, mostly for the ions' polarisation beyond it. The motion and its forces are only those within the cell. They relax too little within the cell for the phonons' energy to be told from noise, but by a classical estimate the band is 0.18 eV wide at half its height at 300 K. As it came, that energy is 94 meV, for a Huang–Rhys factor of 1.3, which is only for information. The two states' parabolas cross 5.7 eV up, which is the classical barrier to capture without light. Any error in HSE06's gap passes into these energies.", "At a charge of −1 the extra electrons spread widely from each of the search's usual starting structures that settled in PBEsol, whose conduction band lies too low. So three distorted starting structures were relaxed again at a k-point where that band lies 0.48 eV higher. The lowest structure that kept those electrons localised gave no such state back at the usual k-point, with its atoms held. A DX centre isn't ruled out.", "With the Fermi level at the valence-band top, the formation energy is 5.12 eV at a charge of −1. By these runs that charge is never stable, and in a larger cell the defect may not keep it.", "F₂ is taken as no richer than at 1000 K and 1 bar, and all else is at 0 K. No growth is in equilibrium with so unstable a crystal. Its own atoms' chemical potentials are on average 0.07 eV higher than those that are used, and one element's may be many times that, which would shift the formation energies, but not the levels."], "on_the_method": {"known_error": "Twenty donors' levels were 0.15 eV from measured ones on average, but the seven deeper than 0.1 eV were 0.4 off and the worst 1.4; formation energies were 0.5 eV off for Schottky and Frenkel pairs, nearly all in halides, and a like calculation of neutral oxygen vacancies was 0.8 eV off."}}, "run_times": {"this_property": ["Our DFT code, r²SCAN single point (8 atoms, 128 k-points): 4 s on 4 vCPUs (Intel Xeon).", "Our DFT code, HSE06 single point with band energies (8 atoms, 147 k-points, bands at 1 k-point): 2.6 min on 16 vCPUs (Intel Xeon).", "Our DFT code, r²SCAN single point with band energies (8 atoms, 245 k-points, bands at 4 k-points): 5 s on 4 vCPUs (Intel Xeon).", "Our DFT code, r²SCAN DFPT Γ-point phonons, permittivity and Born charges with their ground state (8 atoms, 200 k-points, 11×11×11 k-mesh for the density and further k-points of its own for the field's response): 18 s on 16 vCPUs (AMD EPYC).", "pydefect, finite-size charge corrections, 12 runs: 2 to 3 s each on 4 vCPUs (AMD EPYC), summing to 31 s.", "Its runs, timed or not, include those on the perfect crystal, and any on an element, but not those behind its hull of competing phases."]}}